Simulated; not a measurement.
{"formula": "Rb2Se3", "space_group": "Cmc2_1", "property": "relaxed structure and formation energy", "method": {"name": "r²SCAN+rVV10", "program": "dft", "known_error": "On compounds with a large volume per atom in our tests, it missed measured formation enthalpies by 0.06 eV per atom and volumes by 1.7% on average. Its competing phases and elements may have used one too. Put on one zero, their energies agreed within 0.13 meV per atom in nine of ten, but about one magnetic run in fifty ended in another state."}, "notes": ["A learned potential took the relaxation's first steps, and DFT finished it. No distortion of lower symmetry was looked for, except any that an order of spins or orbitals brings, so the crystal may be unstable against one.", "The hull is built from a list of measured and predicted phases of these elements, in the same method. Most of those were relaxed by a learned potential and then loosely by DFT, which in a few left the potential's cell as it was.", "A label such as Rb1 counts that element's sites, in the structure's order.", "The formation energy is relative to bcc Rb and trigonal Se."], "caution": "Some of these results are doubtful; see the notes after them.", "structure": {"cell": {"a": 7.766, "b": 10.853, "c": 7.838}, "sites": [["Rb", "4a", 0, 0.0802, 0], ["Rb", "4a", 0, 0.402, 0.2209], ["Se", "4a", 0, 0.2893, 0.6699], ["Se", "8b", 0.2411, 0.3377, 0.8473]], "relaxed_in": "r²SCAN+rVV10", "before_relaxation": {"source": "a measured one from the Crystallography Open Database", "space_group": "Cmc2_1", "cell": {"a": 7.856, "b": 10.858, "c": 7.977}, "sites": [["Rb", "4a", 0, 0.0777, 0], ["Rb", "4a", 0, 0.4018, 0.2186], ["Se", "4a", 0, 0.2883, 0.6705], ["Se", "8b", 0.2375, 0.3361, 0.8432]]}}, "values": {"formation_energy_eV_per_atom": -0.967, "energy_above_hull_meV_per_atom": 0, "cohesive_energy_eV_per_atom": 2.92, "band_gap_eV": 0.96, "gap_is_direct": false, "least_direct_gap_eV": 1.08, "density_g_per_cm3": 4.1, "volume_Å3_per_atom": 33.03, "magnetic_order": "none", "dimensions_of_bonding": 3, "is_polar": true, "nearest_neighbours_Å": {"Se–Se": 2.39, "Rb–Se": 3.37}, "neighbours": {"Rb1": "10 Se (7 at 3.44 to 3.57 and 3 at 4.23 to 4.34 Å) and 1 Rb at 3.90 Å [2 more Rb at 4.29 Å]", "Rb2": "8 Se at 3.37 to 3.73 Å [3 more Se at 4.42 to 4.49 Å]", "Se1": "2 Se at 2.39 Å (103° apart) and 9 Rb (3 at 3.37 to 3.73 and 6 at 4.23 to 4.49 Å)", "Se2": "1 Se at 2.39 Å and 6 Rb at 3.43 to 3.57 Å"}, "lowest_mixture_of_other_formulas": [{"formula": "Rb2Se2", "space_group": "Pbam", "share_of_atoms": 0.533, "formation_energy_eV_per_atom": -1.117, "structure_is_by_analogy": true}, {"formula": "Rb2Se5", "space_group": "P2_12_12_1", "share_of_atoms": 0.467, "formation_energy_eV_per_atom": -0.71, "structure_is_from": "the Materials Project"}], "energy_above_that_mixture_meV_per_atom": -39}, "measured": ["Measured at an unlisted temperature: a = 7.856 Å, b = 10.858 Å and c = 7.977 Å (Böttcher, Zeitschrift für anorganische und allgemeine Chemie 461, 13, 1980; COD 1527165). The relaxed volume is 2.9% smaller. In the measured cell, the relaxed fractional coordinates put every atom within 0.04 Å of its measured place.", "Measured: volume 34.02 Å³/atom (diffraction)."], "notes_on_the_results": {"notes": ["Another structure of this formula, one built by analogy with a form of Rb₂Te₃, in space group Pnma, lies 10 meV per atom above the crystal.", "The relaxed crystal is itself among the listed phases, one from the Materials Project, and the Materials Project or the COD lists a sample in its space group.", "No moments survive from a start with parallel spins.", "The band gap is indirect, from a point near k = (0.65, 0.03, 0) to the zone-boundary point k = (0, 1, 0). At their nearest, the two edges' k-points lie 0.29 Å⁻¹ apart. The least direct gap lies at the zone-boundary point k = (0, 1, 0). Here k is in the reciprocal axes of the conventional cell.", "At its size, the gap in r²SCAN+rVV10 is typically 20 to 40% too narrow, by our tests, and can be under half the real one."]}, "run_times": {"relaxation_and_ground_state": ["r²SCAN+rVV10 single point, 2 runs (10 atoms): 17 s (32 k-points, spin-polarised) and 28 s (128 k-points) on 4 vCPUs (AMD EPYC).", "r²SCAN+rVV10 relaxation (10 atoms, 60 k-points, 6 steps): 14 s on 16 vCPUs (AMD EPYC).", "r²SCAN+rVV10 single point with band energies (10 atoms, 72 k-points, bands at 76 k-points): 13 s on 16 vCPUs (AMD EPYC).", "r²SCAN+rVV10 single point with band energies, 2 runs (10 atoms, 72 k-points): 16 s (bands at 17 k-points) and 24 s (bands at 27 k-points) on 4 vCPUs (AMD EPYC).", "Together these used 13 vCPU-minutes."]}}